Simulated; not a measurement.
{"formula": "LiCSO3F3", "space_group": "P2_1/c", "property": "electric field gradients and quadrupole couplings", "method": {"name": "r²SCAN+rVV10", "program": "dft", "known_error": "In our tests on 74 crystals, 83 quadrupole couplings of various elements lay typically 10% from the measured ones, and within 25% four times in five, though small ones can be far off."}, "notes": ["The gradients are for atoms at rest. Vzz is the tensor's principal value of largest size. A coupling is the size of eQVzz/h, for the isotope's tabulated quadrupole moment Q (Stone, IAEA, INDC(NDS)-0833, 2021). A site's number counts its element's sites in the structure's order.", "The remaining notes are on the crystal's structure and ground state.", "The gap in r²SCAN+rVV10 is typically 20 to 30% too narrow, by our tests."], "caution": "Some of these results are doubtful; see the notes after them.", "structure": {"cell": {"a": 9.801, "b": 4.977, "c": 9.484, "beta": 93}, "sites": [["Li", "4e", 0.1035, 0.1116, 0.0927], ["C", "4e", 0.3501, 0.722, 0.4109], ["S", "4e", 0.1843, 0.6038, 0.915], ["O", "4e", 0.091, 0.6815, 0.4542], ["O", "4e", 0.1554, -0.0049, 0.2735], ["O", "4e", 0.2063, 0.0993, 0.5227], ["F", "4e", 0.3403, 0.5159, 0.3221], ["F", "4e", 0.3838, 0.6316, 0.5408], ["F", "4e", 0.4457, 0.6102, 0.8703]], "relaxed_in": "r²SCAN+rVV10", "starting_structure": "a measured one from the Crystallography Open Database"}, "values": {"sites": {"Li": {"Vzz_1e21_V_per_m2": -0.068, "asymmetry": 0.79, "Vzz_axis": "at 37° to its shortest bond (to O)", "isotope": "7Li", "quadrupole_coupling_size_MHz": 0.066, "highest_NQR_line_MHz": 0.036}, "C": {"Vzz_1e21_V_per_m2": -3.17, "asymmetry": 0.04}, "S": {"Vzz_1e21_V_per_m2": 1.03, "asymmetry": 0.89, "isotope": "33S", "quadrupole_coupling_size_MHz": 1.73, "highest_NQR_line_MHz": 0.971}, "O1": {"Vzz_1e21_V_per_m2": 12.6, "asymmetry": 0.29, "isotope": "17O", "quadrupole_coupling_size_MHz": 7.78, "highest_NQR_line_MHz": 2.3}, "O2": {"Vzz_1e21_V_per_m2": 12.1, "asymmetry": 0.29, "isotope": "17O", "quadrupole_coupling_size_MHz": 7.52, "highest_NQR_line_MHz": 2.22}, "O3": {"Vzz_1e21_V_per_m2": 12.1, "asymmetry": 0.27, "isotope": "17O", "quadrupole_coupling_size_MHz": 7.48, "highest_NQR_line_MHz": 2.21}, "F1": {"Vzz_1e21_V_per_m2": 27.7, "asymmetry": 0.02}, "F2": {"Vzz_1e21_V_per_m2": 27.5, "asymmetry": 0.03}, "F3": {"Vzz_1e21_V_per_m2": 27.7, "asymmetry": 0.03}}}, "ground_state": {"method": "r²SCAN+rVV10", "program": "dft", "energy_above_hull_meV_per_atom": 135, "magnetic_order": "none"}, "notes_on_the_results": {"notes": ["Where the asymmetry is near 1, Vzz's sign and axis say little.", "The remaining notes are on the crystal's structure and ground state.", "Its volume ends 7% smaller than in the measured structure from which it began. The calculation leaves out thermal and zero-point expansion."]}, "run_times": {"this_property": ["r²SCAN+rVV10 single point with electric field gradients (36 atoms, 80 k-points): 18 s on 16 vCPUs (AMD EPYC)."]}}